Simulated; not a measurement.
{"formula": "C15H21BrO2", "space_group": "P2_1", "property": "Bader charges", "method": {"name": "r²SCAN+rVV10, with Bader's analysis of the density", "program": "our DFT code", "known_error": "In our tests on over 100 crystals, our DFT code's and VASP's mean charges of an element differed by 0.01 e in the median, and by about 0.3 e at most, in perchlorates, where our DFT code's match a calculation with all the electrons."}, "notes": ["Sites are numbered by element in the order of the structure's list, and are given only where an element's atoms differ by 0.05 e or more.", "A Bader charge is not an oxidation state: in a salt it's usually smaller, and in an alloy it also counts how the atoms share the space.", "Our own script averages the atoms' charges, and gives any maximum of the density on a bond between two like atoms of a non-metal or metalloid to those atoms.", "The remaining notes are on the crystal's structure and ground state.", "In a crystal of molecules, the gap in r²SCAN+rVV10 was typically 35 to 45% narrower than by G₀W₀ in our tests."], "structure": {"cell": {"a": 5.398, "b": 9.107, "c": 13.298, "beta": 96.38}, "sites": [["C", "2a", 0.0089, 0, 0.205], ["C", "2a", 0.075, 0.9493, 0.5696], ["C", "2a", 0.0977, 0.5257, 0.8931], ["C", "2a", 0.1153, 0.4107, 0.7323], ["C", "2a", 0.121, 0.0648, 0.6534], ["C", "2a", 0.1402, 0.7887, 0.5942], ["C", "2a", 0.323, 0.4623, 0.9302], ["C", "2a", 0.3411, 0.3443, 0.7675], ["C", "2a", 0.3767, 0.8555, 0.8061], ["C", "2a", 0.3959, 0.0868, 0.6957], ["C", "2a", 0.4181, 0.7589, 0.6241], ["C", "2a", 0.4424, 0.3709, 0.8671], ["C", "2a", 0.4597, 0.0146, 0.7992], ["C", "2a", 0.4786, 0.2486, 0.7], ["C", "2a", 0.4953, 0.7485, 0.7376], ["H", "2a", 0.0101, 0.0397, 0.7155], ["H", "2a", 0.0369, 0.3964, 0.6543], ["H", "2a", 0.0476, 0.1684, 0.6212], ["H", "2a", 0.029, 0.7453, 0.6515], ["H", "2a", 0.0848, 0.725, 0.5257], ["H", "2a", 0.122, 0.4543, 0.4606], ["H", "2a", 0.1843, 0.0496, 0.2336], ["H", "2a", 0.1779, 0.9831, 0.5067], ["H", "2a", 0.1733, 0.8481, 0.7929], ["H", "2a", 0.3017, 0.2599, 0.2485], ["H", "2a", 0.3232, 0.7495, 0.2699], ["H", "2a", 0.3384, 0.5218, 0.1788], ["H", "2a", 0.3706, 0.0787, 0.855], ["H", "2a", 0.4061, 0.4855, 1.0062], ["H", "2a", 0.3796, 0.8224, 0.1045], ["H", "2a", 0.424, 0.8177, 0.8841], ["H", "2a", 0.4496, 0.637, 0.76], ["H", "2a", 0.4682, 0.4082, 0.5987], ["H", "2a", 0.4802, 0.1491, 0.4881], ["H", "2a", 0.4749, 0.3447, 0.4091], ["H", "2a", 0.5143, 0.0379, 0.6428], ["O", "2a", 0.4527, 0.3014, 0.5981], ["O", "2a", 0.4948, 0.6224, 0.5807], ["Br", "2a", 0.0619, 0.1558, 0.0222]], "relaxed_in": "r²SCAN+rVV10", "starting_structure": "a measured one from the Crystallography Open Database"}, "values": {"mean_charges_e": {"C": 0.06, "H": 0.07, "O": -1.17, "Br": -0.1}, "charges_of_unlike_sites_e": {"C1": 0.0, "C2": 0.02, "C3": -0.13, "C4": -0.04, "C5": 0.01, "C6": 0.01, "C7": 0.0, "C8": -0.03, "C9": 0.03, "C10": 0.04, "C11": 0.49, "C12": -0.05, "C13": 0.01, "C14": 0.53, "C15": 0.02, "H1": -0.01, "H2": 0.07, "H3": 0.01, "H4": 0.0, "H5": 0.02, "H6": 0.0, "H7": 0.09, "H8": -0.01, "H9": 0.0, "H10": -0.01, "H11": 0.02, "H12": -0.01, "H13": 0.0, "H14": 0.08, "H15": 0.07, "H16": 0.0, "H17": 0.02, "H18": 0.61, "H19": 0.6, "H20": 0.0, "H21": -0.01}, "mean_basin_volumes_Å3": {"C": 8.7, "H": 5.9, "O": 15.9, "Br": 37.6}}, "ground_state": {"method": "r²SCAN+rVV10", "program": "our DFT code", "energy_above_hull_meV_per_atom": 132, "magnetic_order": "none"}, "run_times": {"this_property": ["Our DFT code, r²SCAN+rVV10 single point with Bader charges (78 atoms, 72 k-points): 48 s on 16 vCPUs (AMD EPYC)."]}}